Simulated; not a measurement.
{"formula": "Co2PdTe4", "space_group": "Fd-3m", "property": "electron–phonon coupling and superconductivity", "method": {"name": "Harmonic phonons and their coupling to the electrons by linear response in r²SCAN, without spin–orbit coupling, and then the isotropic Eliashberg equations, with an assumed μ* of 0.13, the conventional value (arXiv:cond-mat/9604124), which we take at the phonons' root mean square energy", "program": "dft", "known_error": "In our tests on 39 superconductors it gave 0.3 to 5.5 times the measured transition temperature, and typically 1.3 times, on 20 its λ was typically 1.5 times the value inferred from experiment, and a few metals that hardly superconduct, or don't, got transitions of up to 12 K."}, "notes": ["The mesh of phonons stands for a supercell 15 Å wide. The electrons' smearing of 0.4 eV, with which the phonons were calculated, can hide a weak charge-density wave. For the sums over the Fermi surface, the phonons and their coupling were interpolated onto a much denser mesh.", "A transition temperature of zero means that none was found down to 0.1 K."], "structure": {"origin_choice": 2, "cell": {"a": 10.772}, "sites": [["Co", "16c", 0, 0, 0], ["Pd", "8b", 0.375, 0.375, 0.375], ["Te", "32e", 0.236, 0.236, 0.236]], "relaxed_in": "r²SCAN", "starting_structure": "a calculated one from the Alexandria database"}, "values": {"electron_phonon_coupling_lambda": 0.34, "lambda_by_the_element_that_moves": {"Co": 0.09, "Pd": 0.04, "Te": 0.21}, "three_lowest_branches_share_of_lambda_percent": 23, "most_strongly_coupled_share_of_the_zone_that_gives_half_of_lambda_percent": 41, "superconducting_temperature_K": 0.0, "superconducting_temperature_at_other_mu_star_K": {"0.10": 0.18, "0.16": 0}, "superconducting_temperature_anisotropic_K": 0.0, "sommerfeld_coefficient_with_phonon_enhancement_mJ_per_K2_per_mol_of_formula_units": 8.6, "states_of_both_spins_at_fermi_level_per_eV_per_atom": 0.39, "plasma_energy_eV": 2.7, "root_mean_square_fermi_speed_1e6_m_per_s": 0.4, "coupling_weighted_logarithmic_mean_phonon_energy_meV": 13, "coupling_weighted_root_mean_square_phonon_energy_meV": 18, "lambda_times_mean_square_phonon_energy_meV2": 110, "phonon_energy_below_which_half_of_lambda_lies_meV": 14, "highest_phonon_energy_meV": 31}, "ground_state": {"method": "r²SCAN", "program": "dft", "energy_above_hull_meV_per_atom": 0, "magnetic_order": "none"}, "notes_on_the_results": {"notes": ["With an eighth of the points on the mesh for the Fermi surface, λ comes out within 1%. The full mesh's density of states is within 3% of the converged one. The phonons' own mesh wasn't refined."]}, "run_times": {"this_property": ["r²SCAN single point, 2 runs (14 atoms): 9 s (3×3×3 k-mesh) and 30 s (7×7×7 k-mesh) on 4 vCPUs (Intel Xeon).", "r²SCAN relaxation (14 atoms, 5×5×5 k-mesh, 3 steps): 4 s on 16 vCPUs (AMD EPYC).", "r²SCAN DFPT electron–phonon coupling with its ground state, Boltzmann resistivity and Eliashberg equations (14 atoms, 4×4×4 k-mesh, 2×2×2 q-mesh, 12×12×12 fine k- and q-mesh): 8.8 min on 60 vCPUs (Intel Xeon).", "Together these used 8.8 vCPU-hours."]}}